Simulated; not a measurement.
{"formula": "EuBi2O4Cl", "space_group": "P4/mmm", "property": "refractive index and optical absorption", "method": {"name": "r²SCAN by independent particles, moved to HSE06's gap, without excitons, local fields, phonons or spin–orbit coupling", "program": "dft", "known_error": "We have no test on magnets, and in our tests on 54 other crystals with direct gaps over 1.2 eV, it missed the refractive index measured below the gap by 3% on average."}, "notes": ["Spin–orbit coupling, which is left out, splits a partly filled f shell, and may change the gap and this spectrum markedly.", "The onsets share the error of HSE06's gap. We have no test on trivalent europium, whose empty 4f level may set the gap, and in our tests on three chalcogenides of divalent europium, whose gaps start from 4f levels, HSE06 was 1 to 1.5 eV narrower than the measured gap.", "The remaining notes are on the crystal's structure and ground state.", "r²SCAN puts Eu's filled 4f levels too high, which narrows the gap of a compound of divalent Eu or closes it, and its volume can be 5% too small. It also binds trivalent Eu too weakly, by about 0.6 eV for each Eu atom beyond its usual error, in our test against measurement.", "The ground state's two gaps alone don't show whether spin–orbit coupling has inverted the bands.", "Beside the open 4f shell of trivalent Ce, Eu or Yb, the gap in r²SCAN usually opens at the 4f levels, and was 4 to 8 times too narrow in our tests on five oxides.", "r²SCAN can choose the wrong magnetic order, or give one to a crystal that really has none."], "caution": "Some of these results are doubtful; see the notes after them.", "structure": {"cell": {"a": 3.891, "c": 9.032}, "sites": [["Eu", "1a", 0, 0, 0], ["Bi", "2h", 0.5, 0.5, 0.2794], ["O", "4i", 0, 0.5, 0.1583], ["Cl", "1b", 0, 0, 0.5]], "relaxed_in": "r²SCAN", "starting_structure": "a measured one from the Crystallography Open Database"}, "values": {"refractive_index_at_long_wavelengths": 2.17, "electronic_permittivity": 4.73, "refractive_index_at_589_nm": 2.25, "refractive_index_at_589_nm_by_polarisation": {"across c": 2.28, "along c": 2.19}, "birefringence_at_long_wavelengths": 0.09, "birefringence_at_589_nm": 0.088, "abbe_number": null, "onset_of_direct_absorption_at_1_per_μm_eV": 3.25, "onset_above_band_gap_eV": 0.91, "onset_of_direct_absorption_at_10_per_μm_eV": 3.51, "direct_absorption_at_589_nm_per_μm": 0, "efficiency_of_an_ideal_solar_cell_0.5_μm_thick_by_direct_absorption_percent": 4.6}, "ground_state": {"method": "r²SCAN", "program": "dft", "energy_above_hull_meV_per_atom": 0, "magnetic_order": "antiferromagnetic"}, "notes_on_the_results": {"notes": ["Every transition is moved up by 1.56 eV, which makes the least direct gap 2.34 eV, as in HSE06. That is also its band gap.", "The transition across r²SCAN's least direct gap is forbidden or nearly so: its Kane energy 2|p|²/m is under 0.01 eV. No transition at that point up to 3.0 eV higher has a mean Kane energy of 1 eV.", "Direct absorption that is under 1 per μm, but can still matter in a thick piece, begins at the least direct gap of 2.34 eV.", "Some polarisation reaches 1 per μm at 3.12 eV, and at 3.45 eV all of them do, a spread of 0.33 eV. By axis, it is first reached at 3.44 eV across c and 3.12 eV along c.", "Up to 9 eV, the mean ε₂, smoothed, has peaks of 1.0 at 3.6 eV, 1.6 at 4.5 eV and 9.7 at 8.1 eV.", "The mean index rises by 0.0650 from 656 to 486 nm, for an Abbe number of 19.2, which doesn't count, since the crystal absorbs at or near those wavelengths.", "Sunlight (AM1.5G) offers 8.3 mA/cm² above the band gap of 2.34 eV, of which a film 500 nm thick on a mirror, with no reflection at its front, absorbs 2.5. With only the radiative loss of a perfect absorber with that gap, a film's efficiency would be 4.6%. That is as uncertain as the absorption near the edge.", "The shift exceeds the gap that it corrects, so the strength of the absorption near the edge is uncertain. Where that absorption is strong, the index is uncertain too, even at long wavelengths. In a magnet one shift for all transitions is crude, and those within an ion's own shell, which colour many such crystals, are missing. With Bi, spin–orbit coupling could lower the edge by as much as 1.2 eV. If p, d or f levels of Bi form a band edge, spin–orbit coupling mixes them, which can brighten a weak or forbidden transition, though not one that parity forbids, and can shrink the spread between polarisations. r²SCAN misplaces the f levels of Eu, so the transitions from or to them are unreliable.", "The order of its spins splits polarisations that the given structure makes alike, so the spread of the onsets is unsure, and the birefringence may owe something to that order.", "The remaining notes are on the crystal's structure and ground state.", "Its Eu has a moment of about 6 μB, which marks it as trivalent, or nearly so. The real trivalent ion has no moment in its ground state, since its orbital moment, which is left out here, cancels its spin. r²SCAN also puts its one empty majority-spin 4f level at or just above the Fermi level, which closes any real gap or makes it far too narrow."]}, "run_times": {"this_property": ["HSE06 single point with band energies (16 atoms, 32 k-points, bands at 4 k-points, spin-polarised): 40 s on 16 vCPUs (AMD EPYC).", "r²SCAN single point with independent-particle optics, 2 runs (16 atoms, 150 k-points, spin-polarised): 19 s (1 k-point for the optics, 46 empty bands) and 4.7 min (80 empty bands) on 16 vCPUs (AMD EPYC).", "Together these used 90 vCPU-minutes."]}}